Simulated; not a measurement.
{"formula": "Mn2FeCuN", "space_group": "P4/mmm", "property": "plasma frequency and Fermi velocity", "method": {"name": "r²SCAN", "program": "The DFT code and BoltzTraP2 26.3.1", "known_error": "In our tests on 28 metals, its plasma frequencies missed the measured ones by 13% in the median and were mostly too high, most of all in the magnets Fe and FeSn, at 1.7 and 2.6 times the measured."}, "notes": ["BoltzTraP2 interpolated the bands from 800 irreducible k-points. The sums over the Fermi surface are at 300 K, without spin–orbit coupling. The plasma frequency is Drude's, unscreened. All electrons are taken to have one mean free path λ, which isn't calculated. Correlations that make electrons heavier are left out.", "These are the figures of the magnetic order that is given, and can change much with that order.", "The remaining notes are on the crystal's structure and ground state.", "r²SCAN can give a metal moments that are too large, or that the real one lacks, and can choose the wrong order.", "r²SCAN's large moments on Mn made several metals' volumes over 5% too large in our tests.", "r²SCAN puts the magnetic metals Cr, Fe and Co too low in energy beside many of their compounds, so this crystal's energy above the hull may be too high."], "caution": "The crystal's structure or ground state is in some doubt; see the notes after the results.", "structure": {"cell": {"a": 3.951, "c": 3.739}, "sites": [["Mn", "2e", 0, 0.5, 0.5], ["Fe", "1a", 0, 0, 0], ["Cu", "1c", 0.5, 0.5, 0], ["N", "1b", 0, 0, 0.5]], "relaxed_in": "r²SCAN", "starting_structure": "a calculated one from the Alexandria database"}, "values": {"plasma_frequency_eV": 3.28, "rms_fermi_velocity_1e5_m_per_s": 3.25, "resistivity_times_mean_free_path_1e-16_ohm_m2": 17.9, "lowest_plasma_frequency_eV": 3.23, "highest_plasma_frequency_eV": 3.38, "resistivity_times_mean_free_path_along_best_axis_1e-16_ohm_m2": 15.2, "resistivity_times_mean_free_path_along_worst_axis_1e-16_ohm_m2": 19.7, "spin_polarisation_of_current_percent": 45}, "ground_state": {"method": "r²SCAN", "program": "dft", "energy_above_hull_meV_per_atom": 102, "magnetic_order": "ferromagnetic", "kind_of_order_is_decided_in_this_method": false}, "notes_on_the_results": {"notes": ["The plasma frequency is 3.23 eV in the ab plane and 3.38 along c, with a root mean square of 3.28.", "The resistivity times λ is 19.7 × 10⁻¹⁶ Ω m² in the ab plane and 15.2 along c, with a harmonic mean of 17.9.", "The mean plasma frequency is 2.79 eV for the majority spin and 1.72 eV for the minority spin, which add in squares. In these sums the two spins have 0.13 and 0.32 states per eV and atom, with root-mean-square velocities of 5.18 and 2.02 × 10⁵ m/s. With one relaxation time, the current's spin polarisation is 45%, in favour of the majority spin.", "The remaining notes are on the crystal's structure and ground state.", "The magnetic order is undecided, since the lowest states are too close to rank with confidence."]}, "run_times": {"this_property": ["r²SCAN single point with band energies (5 atoms, 2,000 k-points, bands at 135 k-points, spin-polarised): 40 s on 4 vCPUs (Intel Xeon).", "r²SCAN single point with band energies, 4 runs (5 atoms, 2,000 k-points, spin-polarised): from 10 s to 16 s (both of those: bands at 320 k-points) on 16 vCPUs (AMD EPYC), summing to 53 s.", "BoltzTraP2, band interpolation and Boltzmann transport, 3 runs (5 atoms, 8 bands): from 10 s (135 irreducible k-points) to 16 s (800 irreducible k-points) on 4 vCPUs (Intel Xeon), summing to 38 s.", "Together these used 19 vCPU-minutes."]}}